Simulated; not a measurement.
{"material": "amorphous B₀.₈Mg₀.₂O₁.₂N₀.₁₃ on GaN", "family": "amorphous insulators on GaN and silicon carbide", "design": {"channel": "GaN", "host": "B", "guest": "Mg", "share": 0.2, "nitrogen": 0.1}, "what": "one cell of amorphous B₀.₈Mg₀.₂O₁.₂N₀.₁₃", "formula": "Mg12B48N8O72", "method": "Quenched from the melt with the learned potential PET-MAD, which also gave the vibrations, and relaxed with its cell in r²SCAN (our DFT code). The gap with vibrations is from one snapshot, so its difference from the gap at rest is noisy. A gap is at Γ. It passes over one filled level for every 20 anions, and up to as many empty ones that are spread over fewer than ten atoms. The optical permittivity is from r²SCAN in VASP.", "check_against_measurements": {"summary": "Barriers for holes were compared with 18 photoemission values from three groups, mostly of simple oxides on GaN. A change of insulator within one group's values was 0.63 eV off, against 1.03 eV for predicting no change, but among the metal oxides alone it was hardly better than predicting no change. Barriers for electrons failed the same check (1.6 eV off, no better than no change), and oxynitrides, the interface's own dipole and the other properties are unchecked.", "properties": {"barrier for holes": {"bar": "missed, with an error in a change of 0.63 eV, where 0.5 was allowed and predicting no change gives 1.03", "least_change_taken_as_resolved": "0.65 eV"}}, "failed": {"barrier for electrons": "an error in a change of 1.63 eV, against a bar of 0.50 and 1.60 for predicting no change"}}, "known_limit": "Against 12 measured cases on GaN and SiC, ten of this method's conduction edges were within about 0.8 eV, as often high as low. MgO's was about 3 eV too low, and that of an oxide of Al and Ti 1.5 eV too high. So a change in the barrier for electrons between insulators was no better than predicting none.", "caveats": ["By our own rule, a cell is partly crystallised if its cations' strongest Bragg peak is over half a perfect crystal's. Glassy ones have 0.15 to 0.4 of it, and some lie between.", "The hybrid's gaps of these glasses can miss those of real films by about 2 eV either way. Silica's is 9.9 eV against a measured 8.9 (Afanas'ev and Stesmans, 2000), and MgO's barriers on GaN are 2.3 eV for holes and 0.1 for electrons, against a measured 1.2 and 2.8 (Supardan and colleagues, 2019)."], "quench_ps": 14.4, "partly_crystallised": false, "density_g_cm3": 1.875, "optical_permittivity_zz": 2.168, "gap_ev": {"r2scan": 4.862, "hse06": 5.854, "dielectric_dependent_pbe0": 8.521, "dielectric_dependent_pbe0_with_vibrations": 8.388}, "cations": {"B": {"anions_around": 2.938, "median_bond_angstrom": 1.376}, "Mg": {"anions_around": 4.667, "median_bond_angstrom": 2.014}}, "largest_force_left_ev_angstrom": 0.042, "structure_from_learned_potential": {"lattice_angstrom": [[12.256, 0.0, 0.0], [0.0, 12.256, 0.0], [0.0, 0.0, 12.256]], "sites_fractional": [["O", 0.5386, 0.1357, 0.6129], ["O", 0.3116, 0.4229, 0.5383], ["O", 0.528, 0.5316, 0.1135], ["B", 0.1581, 0.1894, 0.5962], ["O", 0.2288, 0.1884, 0.5116], ["O", 0.4878, 0.1149, 0.4047], ["O", 0.708, 0.9573, 0.2032], ["O", 0.164, 0.1218, 0.9948], ["O", 0.7215, 0.3303, 0.1748], ["O", 0.7019, 0.8141, 0.4371], ["Mg", 0.2278, 0.3351, 0.4418], ["O", 0.5437, 0.6065, 0.7926], ["Mg", 0.7285, 0.9673, 0.3651], ["B", 0.773, 0.7325, 0.4769], ["B", 0.8945, 0.0312, 0.5439], ["B", 0.8047, 0.8861, 0.8936], ["O", 0.8305, 0.7571, 0.2041], ["B", 0.3054, 0.0726, 0.1621], ["O", 0.6579, 0.1093, 0.3062], ["B", 0.9404, 0.3856, 0.9535], ["B", 0.5432, 0.2484, 0.6172], ["B", 0.9273, 0.7219, 0.1962], ["B", 0.1172, 0.6826, 0.5624], ["N", 0.5292, 0.6822, 0.9825], ["B", 0.0947, 0.3433, 0.0735], ["Mg", 0.7014, 0.8253, 0.099], ["B", 0.0822, 0.7858, 0.7257], ["O", 0.9714, 0.782, 0.7007], ["B", 0.6572, 0.3614, 0.419], ["O", 0.7289, 0.6699, 0.7867], ["B", 0.2257, 0.8357, 0.0582], ["B", 0.5895, 0.8324, 0.4586], ["O", 0.5817, 0.2815, 0.0545], ["O", 0.5543, 0.8684, 0.046], ["N", 0.6734, 0.1235, 0.7535], ["O", 0.5208, 0.7708, 0.5091], ["B", 0.7594, 0.4117, 0.2434], ["O", 0.2059, 0.9297, 0.9945], ["N", 0.9466, 0.0468, 0.6343], ["O", 0.8408, 0.0153, 0.4575], ["O", 0.9789, 0.3804, 0.7318], ["O", 0.2858, 0.0366, 0.8632], ["B", 0.0599, 0.9204, 0.2012], ["O", 0.3392, 0.0621, 0.0524], ["O", 0.031, 0.0594, 0.8139], ["O", 0.1547, 0.7397, 0.6505], ["O", 0.0211, 0.6834, 0.1967], ["O", 0.6364, 0.4475, 0.4917], ["O", 0.8326, 0.7597, 0.5673], ["O", 0.3633, 0.0141, 0.234], ["Mg", 0.0513, 0.8604, 0.9596], ["Mg", 0.2824, 0.8646, 0.8386], ["B", 0.6423, 0.6164, 0.7417], ["B", 0.4972, 0.7973, 0.9808], ["O", 0.1987, 0.3832, 0.0896], ["O", 0.7963, 0.5066, 0.2126], ["B", 0.7059, 0.2356, 0.7232], ["B", 0.2911, 0.3756, 0.0293], ["B", 0.86, 0.2292, 0.847], ["O", 0.2866, 0.7755, 0.407], ["B", 0.0785, 0.3379, 0.7161], ["B", 0.1756, 0.5147, 0.3289], ["B", 0.2415, 0.2988, 0.8376], ["O", 0.3365, 0.3147, 0.3208], ["O", 0.9248, 0.2801, 0.9218], ["Mg", 0.7345, 0.639, 0.2621], ["N", 0.2263, 0.6091, 0.3044], ["O", 0.0697, 0.2417, 0.1102], ["O", 0.6301, 0.2976, 0.6646], ["B", 0.5698, 0.1787, 0.3431], ["B", 0.7465, 0.0606, 0.8218], ["O", 0.023, 0.4104, 0.0239], ["O", 0.0065, 0.6778, 0.5408], ["O", 0.6563, 0.567, 0.6389], ["B", 0.4606, 0.4801, 0.0404], ["B", 0.5878, 0.4962, 0.5843], ["O", 0.7496, 0.3889, 0.3583], ["B", 0.7748, 0.4937, 0.9634], ["B", 0.6575, 0.0542, 0.205], ["N", 0.5102, 0.2311, 0.2388], ["O", 0.13, 0.4276, 0.3543], ["O", 0.3624, 0.065, 0.6926], ["O", 0.2969, 0.3298, 0.9285], ["O", 0.2116, 0.1301, 0.1836], ["O", 0.3833, 0.4115, 0.081], ["Mg", 0.1764, 0.6844, 0.1697], ["B", 0.9356, 0.7387, 0.6041], ["O", 0.7291, 0.9525, 0.8424], ["B", 0.4795, 0.0049, 0.4252], ["O", 0.1368, 0.0989, 0.6588], ["O", 0.1606, 0.7517, 0.0281], ["B", 0.5128, 0.5999, 0.8999], ["B", 0.4223, 0.9646, 0.7015], ["O", 0.6017, 0.2683, 0.4157], ["N", 0.8432, 0.1128, 0.863], ["B", 0.7499, 0.6892, 0.8986], ["B", 0.1479, 0.1629, 0.0961], ["Mg", 0.2757, 0.9019, 0.3092], ["O", 0.8428, 0.4039, 0.5961], ["B", 0.4088, 0.4039, 0.5739], ["O", 0.2889, 0.8287, 0.1501], ["O", 0.151, 0.3513, 0.8021], ["B", 0.9316, 0.0369, 0.8597], ["B", 0.2373, 0.6763, 0.4011], ["O", 0.7787, 0.639, 0.4205], ["O", 0.2873, 0.2165, 0.7766], ["B", 0.2477, 0.0434, 0.9767], ["B", 0.563, 0.2068, 0.1355], ["B", 0.5639, 0.6375, 0.0892], ["O", 0.9135, 0.9306, 0.8965], ["O", 0.1169, 0.9178, 0.2869], ["O", 0.6055, 0.1041, 0.1194], ["O", 0.7074, 0.4093, 0.9932], ["O", 0.7353, 0.5961, 0.9642], ["O", 0.4659, 0.5023, 0.9313], ["B", 0.0358, 0.0683, 0.7004], ["O", 0.1902, 0.6347, 0.4959], ["Mg", 0.7978, 0.4975, 0.4879], ["O", 0.6233, 0.6919, 0.1638], ["B", 0.8746, 0.3605, 0.6879], ["N", 0.7818, 0.7879, 0.9463], ["O", 0.3858, 0.9715, 0.4728], ["O", 0.8762, 0.4723, 0.9248], ["O", 0.1062, 0.2877, 0.6192], ["O", 0.4478, 0.2926, 0.5813], ["Mg", 0.3733, 0.8183, 0.5396], ["N", 0.808, 0.2829, 0.7554], ["B", 0.5839, 0.0747, 0.6967], ["O", 0.5694, 0.9374, 0.4109], ["B", 0.6727, 0.3446, 0.0741], ["O", 0.1234, 0.83, 0.8155], ["B", 0.4176, 0.2809, 0.2722], ["Mg", 0.3758, 0.1347, 0.5364], ["O", 0.4826, 0.4823, 0.6087], ["O", 0.5335, 0.9765, 0.7155], ["B", 0.3062, 0.1083, 0.781], ["Mg", 0.4195, 0.9277, 0.0958], ["O", 0.368, 0.8706, 0.6958], ["O", 0.4003, 0.8343, 0.9404], ["O", 0.0078, 0.9177, 0.1129]]}, "structure_after_r2scan": {"lattice_angstrom": [[12.391, -0.259, -0.054], [-0.259, 12.487, -0.223], [-0.054, -0.223, 11.882]], "sites_fractional": [["O", 0.5388, 0.1339, 0.614], ["O", 0.3166, 0.4113, 0.5481], ["O", 0.5322, 0.5407, 0.12], ["B", 0.1606, 0.1787, 0.5909], ["O", 0.2354, 0.1851, 0.5085], ["O", 0.4934, 0.1082, 0.3994], ["O", 0.7181, 0.962, 0.1871], ["O", 0.1682, 0.1138, 0.9971], ["O", 0.7274, 0.3363, 0.1669], ["O", 0.6867, 0.813, 0.4329], ["Mg", 0.2442, 0.3248, 0.4336], ["O", 0.552, 0.6021, 0.7928], ["Mg", 0.7254, 0.9558, 0.353], ["B", 0.7515, 0.7353, 0.4802], ["B", 0.8989, 0.0137, 0.5295], ["B", 0.8066, 0.8957, 0.8916], ["O", 0.8406, 0.7679, 0.2384], ["B", 0.3147, 0.0757, 0.1622], ["O", 0.6637, 0.1021, 0.3027], ["B", 0.938, 0.3894, 0.9751], ["B", 0.5472, 0.2449, 0.6188], ["B", 0.9393, 0.7469, 0.2398], ["B", 0.081, 0.6835, 0.5471], ["N", 0.529, 0.683, 0.9841], ["B", 0.1035, 0.3553, 0.0789], ["Mg", 0.692, 0.8336, 0.089], ["B", 0.0679, 0.7865, 0.72], ["O", 0.9562, 0.7838, 0.7055], ["B", 0.6664, 0.3552, 0.4177], ["O", 0.7375, 0.6679, 0.7891], ["B", 0.2056, 0.8339, 0.0618], ["B", 0.5755, 0.8305, 0.4465], ["O", 0.5871, 0.2812, 0.0448], ["O", 0.5409, 0.8676, 0.0527], ["N", 0.6763, 0.1251, 0.7559], ["O", 0.5039, 0.7725, 0.4973], ["B", 0.7648, 0.4173, 0.2422], ["O", 0.1998, 0.9241, 0.9954], ["N", 0.9414, 0.0302, 0.6291], ["O", 0.8509, 0.9957, 0.4362], ["O", 0.9878, 0.3734, 0.733], ["O", 0.2801, 0.0246, 0.8586], ["B", 0.0586, 0.9449, 0.2052], ["O", 0.3417, 0.054, 0.0488], ["O", 0.0327, 0.0697, 0.8073], ["O", 0.1298, 0.7434, 0.6332], ["O", 0.0357, 0.7222, 0.2462], ["O", 0.638, 0.4387, 0.4918], ["O", 0.8092, 0.7687, 0.5753], ["O", 0.3597, 0.0117, 0.2352], ["Mg", 0.0374, 0.8612, 0.9586], ["Mg", 0.2766, 0.8556, 0.8358], ["B", 0.6502, 0.6136, 0.7435], ["B", 0.4884, 0.7914, 0.9832], ["O", 0.2019, 0.4106, 0.0763], ["O", 0.7989, 0.5129, 0.2139], ["B", 0.7105, 0.2355, 0.7252], ["B", 0.2965, 0.3788, 0.0315], ["B", 0.865, 0.2332, 0.8498], ["O", 0.2596, 0.7754, 0.4084], ["B", 0.0818, 0.3246, 0.7218], ["B", 0.195, 0.5032, 0.3134], ["B", 0.2402, 0.2828, 0.8455], ["O", 0.3663, 0.3125, 0.3267], ["O", 0.9251, 0.2865, 0.9328], ["Mg", 0.739, 0.6439, 0.2607], ["N", 0.2323, 0.6036, 0.2952], ["O", 0.0963, 0.2516, 0.1079], ["O", 0.6354, 0.2948, 0.6679], ["B", 0.5788, 0.1703, 0.3389], ["B", 0.7497, 0.065, 0.823], ["O", 0.0164, 0.4132, 0.0546], ["O", 0.9691, 0.6755, 0.5383], ["O", 0.6632, 0.5633, 0.6373], ["B", 0.4645, 0.4839, 0.0457], ["B", 0.592, 0.4884, 0.5852], ["O", 0.7563, 0.391, 0.3583], ["B", 0.7777, 0.5041, 0.9738], ["B", 0.6711, 0.0568, 0.1933], ["N", 0.5242, 0.22, 0.2314], ["O", 0.1602, 0.4108, 0.3344], ["O", 0.3614, 0.0603, 0.6886], ["O", 0.3015, 0.3116, 0.939], ["O", 0.2374, 0.1502, 0.183], ["O", 0.389, 0.4142, 0.0873], ["Mg", 0.1684, 0.684, 0.1703], ["B", 0.91, 0.742, 0.6082], ["O", 0.7299, 0.9587, 0.8449], ["B", 0.4769, 1.0, 0.4123], ["O", 0.1337, 0.0834, 0.6395], ["O", 0.1341, 0.753, 0.0312], ["B", 0.5153, 0.5975, 0.9005], ["B", 0.4199, 0.9646, 0.7003], ["O", 0.6148, 0.2593, 0.4158], ["N", 0.8488, 0.1182, 0.8617], ["B", 0.7603, 0.6956, 0.9031], ["B", 0.1678, 0.1718, 0.0955], ["Mg", 0.2649, 0.909, 0.3186], ["O", 0.847, 0.4172, 0.6075], ["B", 0.4141, 0.394, 0.5798], ["O", 0.2704, 0.8256, 0.1551], ["O", 0.1525, 0.3363, 0.8144], ["B", 0.9347, 0.0458, 0.855], ["B", 0.214, 0.6744, 0.3925], ["O", 0.7565, 0.6396, 0.4273], ["O", 0.2777, 0.2014, 0.7782], ["B", 0.2461, 0.0353, 0.9762], ["B", 0.5788, 0.2046, 0.1253], ["B", 0.5669, 0.6445, 0.0928], ["O", 0.9146, 0.9412, 0.8905], ["O", 0.1185, 0.9581, 0.2912], ["O", 0.6303, 0.1109, 0.1052], ["O", 0.6969, 0.4283, 0.9935], ["O", 0.7522, 0.6085, 0.9734], ["O", 0.4678, 0.5016, 0.9325], ["B", 0.0343, 0.0608, 0.6898], ["O", 0.1404, 0.6331, 0.4691], ["Mg", 0.793, 0.5091, 0.5035], ["O", 0.6314, 0.703, 0.1652], ["B", 0.8804, 0.3635, 0.6927], ["N", 0.7872, 0.7992, 0.9464], ["O", 0.382, 0.9679, 0.4612], ["O", 0.8779, 0.4735, 0.9458], ["O", 0.1069, 0.27, 0.624], ["O", 0.4529, 0.2861, 0.5822], ["Mg", 0.3621, 0.8191, 0.5323], ["N", 0.8135, 0.2838, 0.7571], ["B", 0.5832, 0.0766, 0.6996], ["O", 0.5606, 0.9308, 0.3935], ["B", 0.6735, 0.3515, 0.0668], ["O", 0.1167, 0.8275, 0.8124], ["B", 0.4397, 0.2757, 0.2699], ["Mg", 0.3789, 0.1306, 0.5318], ["O", 0.4898, 0.4731, 0.6152], ["O", 0.5297, 0.98, 0.7176], ["B", 0.3012, 0.0974, 0.7785], ["Mg", 0.4022, 0.9161, 0.0957], ["O", 0.3649, 0.8702, 0.6932], ["O", 0.3899, 0.8172, 0.9412], ["O", 0.0043, 0.9278, 0.116]]}, "run_times": ["r²SCAN and HSE06 on the channel's crystal in our DFT code (4 atoms): 11 s on 16 vCPUs (Intel Xeon).", "melt, quench and vibrations of the glass with PET-MAD, 6 runs (140 atoms): 2,508 to 3,139 s each on 4 vCPUs (AMD EPYC).", "r²SCAN relaxation of the glass in our DFT code, 6 runs (140 atoms): 161 to 711 s each on 16 vCPUs (AMD EPYC, Intel Xeon).", "levels of the glass in our DFT code, once with HSE06 and twice with dielectric-dependent PBE0, 6 runs (140 atoms): 285 to 620 s each on 16 vCPUs (AMD EPYC, Intel Xeon).", "melt and quench of the insulator on the channel with PET-MAD, 10 runs (319 atoms): 1,240 to 3,210 s each on 16 vCPUs (AMD EPYC, Intel Xeon).", "r²SCAN relaxation of the stack in our DFT code, 10 runs (409 atoms): 488 to 840 s each on 16 vCPUs (AMD EPYC)."]}